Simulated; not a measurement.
{"material": "amorphous Hf₀.₈Si₀.₂O₂ on Ge", "family": "amorphous insulators on silicon, germanium and other cubic channels", "design": {"channel": "Ge", "host": "Hf", "guest": "Si", "share": 0.2, "nitrogen": 0}, "what": "one cell of amorphous Hf₀.₈Si₀.₂O₂", "formula": "Hf28O70Si7", "method": "Quenched from the melt with the learned potential PET-MAD, which also gave the vibrations, and relaxed with its cell in r²SCAN (our DFT code). The gap with vibrations is from one snapshot, so its difference from the gap at rest is noisy. A gap is at Γ. It passes over one filled level for every 20 anions, and up to as many empty ones that are spread over fewer than ten atoms. The optical permittivity is from r²SCAN in VASP.", "check_against_measurements": {"summary": "This method failed its check, against internal photoemission from one group on 12 channels and photoemission from seven groups on silicon. Between channels, a change in the insulator's conduction edge over the channel's valence edge was 0.68 eV off (root mean square), where 0.5 was allowed and predicting no change gives 0.70. A change of insulator was 0.69 eV off for electrons, against 0.64, and 0.87 for holes, against 0.92. Without silica, both were about twice as far off as predicting no change. Against internal photoemission, the conduction edges of insulators other than silica lay 0.5 eV too low on silicon, on average, and 0.5 eV too high on germanium. Barriers for holes were 0.7 eV too high on average, and Al₂O₃'s and HfO₂'s on silicon 0.9 to 2.3 eV too high. Nine of the alloy channels weren't compared, SiGe among them. The channel's gap, which the barrier for electrons subtracts, is unchecked, as are the density, the permittivity and the bonds.", "properties": {}}, "caveats": ["By our own rule, a cell is partly crystallised if its cations' strongest Bragg peak is over half a perfect crystal's. Glassy ones have 0.15 to 0.4 of it, and some lie between.", "The hybrid's gaps of these glasses can miss those of real films by about 2 eV either way. Silica's is 9.9 eV against a measured 8.9 (Afanas'ev and Stesmans, 2000)."], "quench_ps": 13.8, "partly_crystallised": false, "density_g_cm3": 7.441, "optical_permittivity_zz": 3.623, "gap_ev": {"r2scan": 4.862, "hse06": 5.953, "dielectric_dependent_pbe0": 6.958, "dielectric_dependent_pbe0_with_vibrations": 6.646}, "cations": {"Hf": {"anions_around": 6.071, "median_bond_angstrom": 2.095}, "Si": {"anions_around": 4.0, "median_bond_angstrom": 1.623}}, "largest_force_left_ev_angstrom": 0.027, "structure_from_learned_potential": {"lattice_angstrom": [[11.261, 0.0, 0.0], [0.0, 11.261, 0.0], [0.0, 0.0, 11.261]], "sites_fractional": [["O", 0.5769, 0.0116, 0.849], ["O", 0.533, 0.0012, 0.2689], ["O", 0.9693, 0.2355, 0.7158], ["O", 0.3411, 0.3363, 0.484], ["O", 0.5335, 0.9239, 0.4945], ["O", 0.3165, 0.6256, 0.3987], ["O", 0.6456, 0.1233, 0.0966], ["Si", 0.6068, 0.9862, 0.3904], ["Hf", 0.7235, 0.0222, 0.9719], ["O", 0.9045, 0.2917, 0.3637], ["Hf", 0.2451, 0.9386, 0.7577], ["O", 0.1548, 0.6107, 0.5671], ["O", 0.6438, 0.3449, 0.4585], ["Si", 0.0632, 0.5171, 0.6182], ["Si", 0.6241, 0.4621, 0.3798], ["O", 0.5666, 0.5382, 0.8215], ["Hf", 0.8103, 0.8843, 0.5245], ["O", 0.6558, 0.118, 0.4215], ["O", 0.9384, 0.0029, 0.5855], ["O", 0.3608, 0.5343, 0.1445], ["Hf", 0.1538, 0.2535, 0.7536], ["Hf", 0.2045, 0.792, 0.0129], ["Hf", 0.7148, 0.7815, 0.1645], ["O", 0.6569, 0.4291, 0.2373], ["O", 0.3803, 0.806, 0.0869], ["O", 0.3249, 0.2646, 0.7364], ["Hf", 0.2324, 0.9636, 0.2736], ["O", 0.9521, 0.4876, 0.5227], ["O", 0.6951, 0.7751, 0.6062], ["O", 0.8586, 0.6903, 0.8464], ["Hf", 0.8822, 0.6193, 0.4022], ["O", 0.748, 0.6409, 0.0705], ["O", 0.1157, 0.3822, 0.6219], ["O", 0.2619, 0.0557, 0.4328], ["Si", 0.5261, 0.4189, 0.8952], ["O", 0.9159, 0.7485, 0.5148], ["Hf", 0.3904, 0.6945, 0.2353], ["O", 0.1028, 0.1559, 0.9038], ["O", 0.2375, 0.1422, 0.2312], ["Hf", 0.4502, 0.9324, 0.9764], ["O", 0.8682, 0.4567, 0.9179], ["O", 0.1069, 0.8708, 0.8632], ["O", 0.1917, 0.9648, 0.092], ["Si", 0.8782, 0.5528, 0.8075], ["Hf", 0.9978, 0.3523, 0.2265], ["Hf", 0.2317, 0.4588, 0.0119], ["Hf", 0.9515, 0.302, 0.5285], ["O", 0.3404, 0.8213, 0.8686], ["O", 0.4071, 0.9889, 0.6882], ["O", 0.7279, 0.906, 0.3653], ["Si", 0.6553, 0.219, 0.523], ["O", 0.3256, 0.8324, 0.3411], ["Hf", 0.5649, 0.9067, 0.6668], ["Hf", 0.3688, 0.5036, 0.5168], ["O", 0.5643, 0.7206, 0.2344], ["O", 0.8333, 0.9013, 0.0509], ["O", 0.7162, 0.0013, 0.6369], ["O", 0.863, 0.3191, 0.0952], ["O", 0.8678, 0.7319, 0.2573], ["O", 0.715, 0.5664, 0.4186], ["O", 0.3215, 0.3095, 0.0695], ["O", 0.8259, 0.1665, 0.8954], ["Hf", 0.1133, 0.0109, 0.5256], ["Hf", 0.9328, 0.8318, 0.9117], ["O", 0.1429, 0.363, 0.3227], ["O", 0.0265, 0.7451, 0.0364], ["O", 0.5212, 0.7457, 0.7443], ["O", 0.4825, 0.4792, 0.344], ["O", 0.3268, 0.0602, 0.89], ["O", 0.2406, 0.6279, 0.9366], ["Hf", 0.6371, 0.6158, 0.6674], ["Si", 0.5263, 0.1127, 0.1763], ["O", 0.3412, 0.5694, 0.6825], ["O", 0.895, 0.5091, 0.2316], ["O", 0.3888, 0.4639, 0.9066], ["O", 0.7813, 0.5244, 0.7053], ["O", 0.5467, 0.2867, 0.8517], ["O", 0.0881, 0.4915, 0.115], ["Hf", 0.7633, 0.4686, 0.095], ["O", 0.1944, 0.7201, 0.1817], ["O", 0.0613, 0.6414, 0.3564], ["Hf", 0.2367, 0.2348, 0.3905], ["O", 0.1222, 0.3769, 0.8905], ["Hf", 0.3919, 0.6342, 0.8267], ["O", 0.0853, 0.1889, 0.4858], ["O", 0.0699, 0.242, 0.0986], ["O", 0.009, 0.5506, 0.7459], ["O", 0.538, 0.5322, 0.5557], ["O", 0.1639, 0.0789, 0.686], ["Hf", 0.4736, 0.3976, 0.1751], ["Hf", 0.1836, 0.7392, 0.4448], ["Hf", 0.0264, 0.6463, 0.1816], ["Hf", 0.8477, 0.1012, 0.7198], ["O", 0.8369, 0.9548, 0.8264], ["Hf", 0.4565, 0.1595, 0.7637], ["O", 0.0983, 0.9006, 0.3737], ["O", 0.5566, 0.1905, 0.6219], ["O", 0.5869, 0.4257, 0.029], ["O", 0.4173, 0.0675, 0.0903], ["O", 0.611, 0.8855, 0.0393], ["Hf", 0.9642, 0.2789, 0.9506], ["O", 0.7888, 0.2249, 0.5862], ["Hf", 0.2266, 0.1464, 0.0466], ["O", 0.4852, 0.2337, 0.2402], ["O", 0.1931, 0.8596, 0.5963]]}, "structure_after_r2scan": {"lattice_angstrom": [[11.19, -0.198, 0.046], [-0.198, 11.203, -0.215], [0.046, -0.215, 11.248]], "sites_fractional": [["O", 0.5799, 0.0102, 0.8497], ["O", 0.5243, 0.0035, 0.2692], ["O", 0.9714, 0.2337, 0.7171], ["O", 0.3364, 0.3395, 0.4902], ["O", 0.5364, 0.9149, 0.4899], ["O", 0.3245, 0.6338, 0.3964], ["O", 0.6485, 0.1242, 0.1024], ["Si", 0.6033, 0.9826, 0.385], ["Hf", 0.7251, 0.0205, 0.9739], ["O", 0.9091, 0.292, 0.3654], ["Hf", 0.2423, 0.9369, 0.7548], ["O", 0.166, 0.6081, 0.5615], ["O", 0.641, 0.3407, 0.462], ["Si", 0.0689, 0.5214, 0.6206], ["Si", 0.6222, 0.4563, 0.3853], ["O", 0.5713, 0.5398, 0.8255], ["Hf", 0.807, 0.8824, 0.5128], ["O", 0.661, 0.1132, 0.4215], ["O", 0.9363, 0.0038, 0.5786], ["O", 0.3592, 0.5371, 0.1518], ["Hf", 0.1575, 0.2562, 0.7517], ["Hf", 0.1971, 0.7899, 0.0051], ["Hf", 0.7219, 0.7881, 0.1697], ["O", 0.656, 0.4275, 0.2412], ["O", 0.3776, 0.8059, 0.0833], ["O", 0.3303, 0.2644, 0.7404], ["Hf", 0.226, 0.9561, 0.2639], ["O", 0.9578, 0.4892, 0.5244], ["O", 0.6933, 0.7723, 0.5982], ["O", 0.8407, 0.6863, 0.8397], ["Hf", 0.8853, 0.6138, 0.4087], ["O", 0.7614, 0.6418, 0.0788], ["O", 0.1156, 0.3863, 0.627], ["O", 0.261, 0.0567, 0.4257], ["Si", 0.5281, 0.4219, 0.8984], ["O", 0.9161, 0.7521, 0.518], ["Hf", 0.3925, 0.7042, 0.2325], ["O", 0.1046, 0.158, 0.8996], ["O", 0.2277, 0.1364, 0.2265], ["Hf", 0.4507, 0.9305, 0.973], ["O", 0.8699, 0.4572, 0.9154], ["O", 0.1015, 0.865, 0.8573], ["O", 0.1901, 0.9639, 0.0792], ["Si", 0.8754, 0.5489, 0.8044], ["Hf", 0.001, 0.3567, 0.2278], ["Hf", 0.2322, 0.4594, 0.0189], ["Hf", 0.9527, 0.302, 0.5311], ["O", 0.3348, 0.8199, 0.8642], ["O", 0.4082, 0.9818, 0.6867], ["O", 0.7232, 0.9039, 0.3491], ["Si", 0.6564, 0.2166, 0.525], ["O", 0.3265, 0.8402, 0.3401], ["Hf", 0.5648, 0.9011, 0.6649], ["Hf", 0.3623, 0.5103, 0.517], ["O", 0.5663, 0.7224, 0.2311], ["O", 0.8358, 0.9027, 0.0518], ["O", 0.7167, 0.9976, 0.6333], ["O", 0.8654, 0.3232, 0.0943], ["O", 0.8683, 0.7363, 0.2691], ["O", 0.7151, 0.5625, 0.4302], ["O", 0.3235, 0.3103, 0.0715], ["O", 0.8258, 0.1654, 0.896], ["Hf", 0.1144, 0.0118, 0.5222], ["Hf", 0.9274, 0.8274, 0.9078], ["O", 0.1506, 0.3632, 0.319], ["O", 0.0188, 0.7354, 0.0264], ["O", 0.5278, 0.7444, 0.7504], ["O", 0.481, 0.4741, 0.3517], ["O", 0.3287, 0.0606, 0.8872], ["O", 0.2435, 0.6236, 0.9439], ["Hf", 0.6451, 0.6139, 0.67], ["Si", 0.525, 0.1146, 0.1786], ["O", 0.336, 0.5655, 0.6906], ["O", 0.8922, 0.5101, 0.2383], ["O", 0.3905, 0.4633, 0.9113], ["O", 0.7823, 0.5095, 0.6993], ["O", 0.5511, 0.2884, 0.8543], ["O", 0.0873, 0.4986, 0.1208], ["Hf", 0.7641, 0.4682, 0.0995], ["O", 0.1823, 0.7446, 0.1836], ["O", 0.0626, 0.6389, 0.3552], ["Hf", 0.2375, 0.2345, 0.3871], ["O", 0.1241, 0.3807, 0.8897], ["Hf", 0.3958, 0.6324, 0.8313], ["O", 0.0872, 0.19, 0.487], ["O", 0.0713, 0.2471, 0.0958], ["O", 0.0106, 0.5628, 0.7466], ["O", 0.5319, 0.5342, 0.5652], ["O", 0.1672, 0.0775, 0.6849], ["Hf", 0.4698, 0.3997, 0.1786], ["Hf", 0.1874, 0.7416, 0.4408], ["Hf", 0.0176, 0.6549, 0.1821], ["Hf", 0.8473, 0.0983, 0.7191], ["O", 0.8375, 0.9514, 0.8254], ["Hf", 0.4567, 0.158, 0.7663], ["O", 0.0943, 0.8966, 0.3715], ["O", 0.5571, 0.1836, 0.6226], ["O", 0.5857, 0.432, 0.0338], ["O", 0.4179, 0.0679, 0.0878], ["O", 0.6104, 0.8847, 0.039], ["Hf", 0.9656, 0.2822, 0.9483], ["O", 0.7895, 0.2251, 0.5891], ["Hf", 0.2251, 0.1458, 0.0438], ["O", 0.4806, 0.2361, 0.2433], ["O", 0.1901, 0.86, 0.5913]]}, "run_times": ["r²SCAN and HSE06 on the channel's crystal in our DFT code (8 atoms): 44 s on 16 vCPUs (Intel Xeon).", "melt, quench and vibrations of the glass with PET-MAD, 6 runs (105 atoms): 2,193 to 2,435 s each on 4 vCPUs (AMD EPYC).", "r²SCAN relaxation of the glass in our DFT code, 6 runs (105 atoms): 224 to 977 s each on 16 vCPUs (AMD EPYC, Intel Xeon).", "levels of the glass in our DFT code, once with HSE06 and twice with dielectric-dependent PBE0, 6 runs (105 atoms): 405 to 776 s each on 16 vCPUs (AMD EPYC, Intel Xeon).", "melt and quench of the insulator on the channel with PET-MAD, 10 runs (224 atoms): 587 to 1,553 s each on 16 vCPUs (AMD EPYC, Intel Xeon).", "r²SCAN relaxation of the stack in our DFT code, 10 runs (224 atoms): 301 to 826 s each on 16 vCPUs (AMD EPYC, Intel Xeon)."]}